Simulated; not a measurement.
{"material": "amorphous SiO₂/largely crystalline HfO₂ with an oxide layer of 50% Be and 50% Ho, at 10.9×10¹⁴ cations/cm²", "family": "thinner and thicker dipole layers between amorphous silica and largely crystalline hafnia", "design": {"dopant": "Ho", "codopant": "Be", "share": 50, "cations": 12}, "added_cations_1e14_per_cm2": {"Be": 5.44, "Ho": 5.44}, "method": "Learned potentials made this structure. NEP89 quenched the two films, and PET-MAD relaxed them, and then, with every mass set to 25 u, melted the middle of the stack at 5000 K, held it at 3200 K for 4.5 ps, cooled it to 1400 K in 9 ps and then to 100 K, and relaxed it. r²SCAN in our DFT code at 500 eV (PAW, Γ point, dipole correction) then relaxed it for up to 12 steps, towards 0.12 eV/Å. Atoms tagged 0 stayed where the potentials put them, and those tagged 2 moved as one body. The undoped stacks' and crystalline oxides' values were calculated beforehand in our DFT code, with the same PAW files. A threshold shift is the vacuum step of a blank, which is the same stack with a layer of HfO₂, less this stack's. The learned potential is poor for open 4f shells, so it melted Y in place of Ho, and only the DFT relaxation tells the two apart. There Ho is trivalent, with its 4f electrons held in the core, so their levels are left out of the gap. The blank's layer has as many cations as this one. What HSE06 adds to the blank is taken from a blank with eight. No cell was tested for whether bonds still join the silica to the hafnia.", "check_against_measurements": "At this dose the method failed its check. With La, Al and Y, mean shifts from the blank were 0.37 V off, where predicting no shift gives 0.29, though the three came out in the measured order. From the stack with no layer, which wasn't the check's zero, they were 0.20 V off. The measured values were interpolated or scaled from other doses, and the other elements and quantities are unchecked at this one. No measured shift was compared for Be. No measured shift was compared for Ho.", "limits": "There is no silicon channel, gate metal or fixed charge, and the layer was put at the interface by hand. The potentials have no explicit long-range electrostatics. PET-MAD's energies favour large dipoles more than r²SCAN's do, so it probably exaggerates differences between layers. The slab's free faces can set its gap. The melt's height is fixed by an assumed volume for each oxide, which the added thickness mostly repeats.", "note": "This is one small glass. Its step scatters from glass to glass by 0.6 to 1.2 V, depending on the layer, so only the mean of many is a prediction. A state's shares are as our DFT code divides it among the atoms, and another division would give other shares.", "caution": "Some of these results are doubtful; see the notes after them.", "zero_of_the_shifts": "The blank only adds HfO₂ to HfO₂, which should shift nothing, yet its vacuum step lies 0.41 ± 0.05 V from that of the stack with no layer, for an unknown cause. So the zero of these shifts is unsure by about that much, and those from the blank were mostly more negative than the measured ones. This layer's mean shift is negative from the blank and positive from the stack with no layer, so the calculation doesn't show which way it moves a threshold.", "threshold_shift_of_all_cells_V": {"mean": -0.375, "standard_error": 0.075, "cells": 128, "mean_from_the_stack_with_no_layer": 0.035}, "r2SCAN": {"vacuum_step_hafnia_less_silica_eV": -1.519, "slab_gap_eV": 4.42, "highest_filled_state_shares": {"O": 0.94, "Si": 0.03, "Hf": 0.0, "Be": 0.02, "Ho": 0.0}, "lowest_empty_state_shares": {"O": 0.4, "Si": 0.0, "Hf": 0.6, "Be": 0.0, "Ho": 0.0}, "threshold_shift_V": -0.23, "largest_force_left_eV_per_angstrom": 0.059, "dopants": {"Be": {"effective_coordination_number": 3.11, "oxygen_bond_angstrom": 1.58, "share_of_its_oxygens_on_Si": 0.65, "share_of_its_oxygens_on_Hf": 0.18}, "Ho": {"effective_coordination_number": 5.54, "oxygen_bond_angstrom": 2.271, "share_of_its_oxygens_on_Si": 0.28, "share_of_its_oxygens_on_Hf": 0.6}}, "Si_O_Si_bridges": 41, "oxygens_on_one_Si": 14, "O_O_bonds": 0}, "structure_from_the_learned_potentials": {"cell_angstrom": [10.5, 10.5, 30.0], "elements": "O Si O O O Si Si Si Si O O Si O O O O Si O O O O O O Si O Si O O O O O Si O O O O Si O O Si O O Si O Si Si O O O Si Si Si Si O Si Si O Si O O O Si Si O O O O O O O O O O Hf O O O Hf Hf Hf O O O Hf O O O O Hf Hf Hf Hf O Hf Hf O O O O O Hf Hf O O O Hf Hf Hf O O O O O O O Hf O O O O O O O Hf O O Hf Hf Hf O O Hf O O O O Hf O O O O O O Hf Be Ho Be O Ho Ho Be Ho Ho O O O O O Ho O O O O Be Be O O O Be O O", "tags": "100111011111110000011000110101110111101010111000010100011101000001110001222211122121211111112122112221212221222211121112211212122111221122112212111111111111111111111111111", "positions_angstrom": [[4.287, 3.522, 13.194], [4.524, 10.298, 6.103], [1.972, 4.996, 6.649], [3.219, 10.49, 10.043], [0.601, 8.499, 10.603], [3.534, 3.152, 11.807], [3.104, 3.962, 7.22], [9.954, 3.724, 13.023], [5.77, 9.233, 11.438], [9.586, 6.264, 10.388], [4.54, 5.276, 15.221], [1.603, 8.292, 11.844], [2.906, 1.692, 12.023], [0.217, 4.84, 13.93], [4.598, 0.019, 7.741], [3.506, 0.895, 5.44], [0.924, 6.164, 7.115], [7.426, 4.479, 6.496], [9.435, 8.549, 8.813], [0.658, 4.177, 9.268], [7.666, 1.661, 12.159], [1.912, 10.171, 7.045], [0.801, 6.593, 8.684], [9.848, 1.529, 6.448], [10.339, 2.286, 13.53], [4.728, 5.004, 13.676], [3.828, 8.836, 5.879], [9.529, 10.384, 12.67], [4.62, 3.964, 6.552], [2.433, 4.171, 11.262], [4.792, 5.868, 10.378], [10.33, 7.486, 9.629], [3.237, 8.404, 8.398], [5.731, 3.464, 16.834], [6.229, 5.32, 13.083], [3.753, 6.016, 12.892], [3.256, 0.181, 11.662], [7.57, 10.186, 7.697], [4.218, 0.181, 15.306], [2.565, 8.672, 6.923], [0.785, 7.558, 12.994], [9.697, 3.078, 6.854], [7.111, 2.882, 16.211], [5.421, 7.78, 12.015], [4.217, 6.797, 11.58], [2.15, 1.126, 6.323], [9.974, 0.565, 7.761], [9.91, 5.659, 6.731], [6.497, 2.114, 7.084], [4.79, 4.457, 9.632], [7.138, 0.727, 6.513], [8.341, 0.315, 11.626], [8.919, 4.444, 7.202], [8.658, 4.427, 8.821], [4.135, 9.626, 9.026], [9.804, 4.667, 9.983], [5.464, 9.175, 9.835], [7.709, 5.498, 13.734], [6.092, 4.233, 8.699], [2.152, 9.734, 12.378], [2.488, 2.455, 7.219], [8.942, 10.105, 8.579], [6.124, 3.7, 7.155], [1.508, 7.546, 6.441], [8.492, 1.073, 5.668], [9.798, 3.916, 11.422], [8.746, 0.3, 10.049], [2.893, 7.585, 11.133], [3.309, 4.565, 8.685], [6.03, 0.002, 5.567], [0.724, 1.404, 5.59], [4.675, 3.176, 10.602], [3.592, 2.698, 22.742], [5.342, 3.814, 23.023], [0.096, 5.224, 22.541], [5.336, 5.185, 24.492], [3.864, 1.574, 18.357], [7.066, 0.159, 20.478], [7.286, 5.123, 20.417], [7.095, 1.231, 24.133], [7.093, 10.474, 22.551], [1.492, 6.406, 20.389], [1.841, 10.435, 24.505], [5.267, 3.036, 18.754], [7.09, 7.948, 22.734], [3.454, 9.383, 18.63], [10.479, 8.763, 19.026], [3.642, 4.365, 18.624], [1.844, 7.983, 19.242], [3.608, 0.344, 20.17], [8.601, 8.008, 19.27], [0.103, 4.916, 20.4], [3.581, 5.225, 22.542], [3.45, 9.409, 16.482], [8.846, 3.813, 23.026], [8.839, 5.188, 24.493], [1.907, 1.352, 20.065], [7.267, 1.478, 17.127], [8.848, 10.435, 24.503], [5.343, 10.436, 24.506], [5.34, 9.066, 23.033], [3.401, 5.286, 20.464], [3.589, 10.474, 22.549], [8.57, 3.607, 16.414], [0.095, 2.698, 22.744], [3.586, 6.476, 24.127], [1.843, 3.815, 23.03], [6.736, 7.248, 16.298], [0.094, 10.476, 22.545], [0.089, 7.95, 22.737], [5.346, 2.378, 24.552], [1.835, 7.628, 24.556], [9.108, 6.237, 20.036], [1.584, 6.747, 17.567], [5.272, 4.321, 20.734], [3.594, 1.229, 24.133], [1.892, 3.955, 20.883], [8.691, 1.2, 20.027], [6.705, 6.962, 19.843], [1.845, 2.378, 24.56], [5.34, 7.626, 24.555], [0.084, 4.03, 18.567], [0.296, 1.215, 17.612], [7.088, 6.478, 24.122], [6.877, 2.226, 14.714], [7.085, 5.224, 22.537], [5.329, 8.182, 18.98], [8.841, 9.066, 23.029], [0.095, 1.227, 24.133], [5.209, 6.564, 17.544], [8.903, 3.919, 20.979], [3.419, 5.72, 16.768], [7.097, 2.699, 22.739], [8.836, 7.628, 24.554], [3.769, 7.077, 19.717], [8.702, 9.232, 20.961], [1.838, 9.066, 23.03], [3.588, 7.949, 22.743], [7.333, 8.737, 15.024], [10.096, 0.04, 15.144], [1.839, 5.186, 24.503], [8.844, 2.379, 24.56], [5.505, 1.463, 20.22], [0.089, 6.48, 24.126], [1.37, 7.733, 16.21], [9.37, 8.663, 14.147], [1.997, 4.318, 9.844], [7.182, 3.758, 19.006], [0.119, 0.106, 20.318], [8.978, 2.444, 18.298], [10.109, 0.842, 13.818], [1.948, 2.654, 18.15], [6.317, 0.105, 15.599], [4.781, 10.325, 12.128], [5.242, 9.368, 20.783], [8.302, 7.305, 17.412], [8.826, 6.577, 13.316], [8.316, 3.961, 13.444], [10.466, 5.094, 16.373], [0.154, 7.074, 15.344], [1.98, 4.274, 16.49], [7.294, 9.552, 11.802], [1.405, 9.369, 16.62], [0.091, 6.387, 13.778], [0.376, 0.084, 16.49], [5.463, 8.96, 16.964], [3.05, 7.57, 15.797], [7.092, 9.411, 18.91], [7.502, 2.553, 13.348], [7.412, 5.703, 15.298], [1.992, 9.309, 20.841]]}, "structure_after_r2SCAN": {"cell_angstrom": [10.5, 10.5, 30.0], "elements": "O Si O O O Si Si Si Si O O Si O O O O Si O O O O O O Si O Si O O O O O Si O O O O Si O O Si O O Si O Si Si O O O Si Si Si Si O Si Si O Si O O O Si Si O O O O O O O O O O Hf O O O Hf Hf Hf O O O Hf O O O O Hf Hf Hf Hf O Hf Hf O O O O O Hf Hf O O O Hf Hf Hf O O O O O O O Hf O O O O O O O Hf O O Hf Hf Hf O O Hf O O O O Hf O O O O O O Hf Be Ho Be O Ho Ho Be Ho Ho O O O O O Ho O O O O Be Be O O O Be O O", "tags": "100111011111110000011000110101110111101010111000010100011101000001110001222211122121211111112122112221212221222211121112211212122111221122112212111111111111111111111111111", "positions_angstrom": [[4.352, 3.406, 13.125], [4.524, 10.298, 6.103], [1.972, 4.996, 6.649], [3.2, 10.458, 10.048], [0.594, 8.446, 10.637], [3.533, 3.06, 11.771], [3.104, 3.962, 7.22], [9.979, 3.559, 13.0], [5.748, 9.16, 11.427], [9.581, 6.243, 10.39], [4.626, 5.016, 15.244], [1.591, 8.188, 11.872], [2.876, 1.618, 12.031], [0.258, 4.645, 13.938], [4.598, 0.019, 7.741], [3.506, 0.895, 5.44], [0.924, 6.164, 7.115], [7.426, 4.479, 6.496], [9.435, 8.549, 8.813], [0.663, 4.172, 9.282], [7.69, 1.519, 12.172], [1.912, 10.171, 7.045], [0.801, 6.593, 8.684], [9.848, 1.529, 6.448], [10.361, 2.096, 13.445], [4.791, 4.859, 13.678], [3.828, 8.836, 5.879], [9.508, 10.185, 12.696], [4.62, 3.964, 6.552], [2.447, 4.117, 11.267], [4.802, 5.766, 10.45], [10.317, 7.472, 9.628], [3.237, 8.404, 8.398], [5.801, 3.167, 16.879], [6.286, 5.213, 13.096], [3.806, 5.922, 12.976], [3.242, 0.11, 11.671], [7.57, 10.186, 7.697], [4.278, -0.102, 15.311], [2.565, 8.672, 6.923], [0.782, 7.441, 13.029], [9.697, 3.078, 6.854], [7.19, 2.615, 16.24], [5.374, 7.726, 12.037], [4.202, 6.696, 11.637], [2.15, 1.126, 6.323], [9.974, 0.565, 7.761], [9.91, 5.659, 6.731], [6.497, 2.114, 7.084], [4.782, 4.399, 9.63], [7.138, 0.727, 6.513], [8.35, 0.174, 11.638], [8.919, 4.444, 7.202], [8.658, 4.427, 8.821], [4.135, 9.626, 9.026], [9.803, 4.647, 9.989], [5.443, 9.121, 9.827], [7.767, 5.314, 13.759], [6.092, 4.233, 8.699], [2.169, 9.627, 12.387], [2.488, 2.455, 7.219], [8.942, 10.105, 8.579], [6.124, 3.7, 7.155], [1.508, 7.546, 6.441], [8.492, 1.073, 5.668], [9.789, 3.869, 11.419], [8.77, 0.244, 10.068], [2.852, 7.426, 11.175], [3.309, 4.565, 8.685], [6.03, 0.002, 5.567], [0.724, 1.404, 5.59], [4.632, 3.063, 10.524], [3.649, 2.37, 22.755], [5.399, 3.486, 23.036], [0.152, 4.896, 22.554], [5.392, 4.857, 24.505], [3.904, 1.286, 18.396], [7.137, -0.147, 20.496], [7.35, 4.806, 20.43], [7.152, 0.903, 24.146], [7.149, 10.147, 22.564], [1.55, 6.086, 20.394], [1.898, 10.107, 24.518], [5.326, 2.733, 18.789], [7.146, 7.62, 22.746], [3.509, 9.072, 18.645], [10.538, 8.461, 19.06], [3.701, 4.077, 18.636], [1.905, 7.672, 19.263], [3.659, 0.029, 20.192], [8.654, 7.702, 19.286], [0.153, 4.604, 20.41], [3.637, 4.897, 22.554], [3.511, 9.126, 16.488], [8.902, 3.485, 23.039], [8.895, 4.86, 24.506], [1.948, 1.021, 20.086], [7.359, 1.194, 17.132], [8.904, 10.108, 24.516], [5.399, 10.108, 24.519], [5.396, 8.738, 23.046], [3.448, 4.978, 20.478], [3.646, 10.146, 22.562], [8.643, 3.348, 16.452], [0.151, 2.37, 22.757], [3.642, 6.148, 24.14], [1.899, 3.488, 23.042], [6.782, 7.023, 16.285], [0.15, 10.148, 22.558], [0.145, 7.622, 22.75], [5.403, 2.05, 24.565], [1.891, 7.301, 24.569], [9.161, 5.909, 20.01], [1.632, 6.452, 17.581], [5.326, 3.999, 20.748], [3.65, 0.901, 24.146], [1.946, 3.632, 20.88], [8.768, 0.874, 20.017], [6.765, 6.652, 19.867], [1.902, 2.05, 24.573], [5.397, 7.298, 24.568], [0.147, 3.722, 18.577], [0.374, 0.951, 17.618], [7.144, 6.151, 24.135], [6.942, 1.983, 14.742], [7.142, 4.896, 22.55], [5.393, 7.879, 18.999], [8.897, 8.738, 23.042], [0.151, 0.899, 24.146], [5.275, 6.306, 17.55], [8.968, 3.601, 20.993], [3.486, 5.432, 16.794], [7.153, 2.371, 22.752], [8.892, 7.3, 24.566], [3.832, 6.768, 19.746], [8.761, 8.916, 20.979], [1.895, 8.738, 23.043], [3.644, 7.621, 22.755], [7.401, 8.53, 15.03], [10.203, -0.157, 15.129], [1.896, 4.858, 24.516], [8.9, 2.051, 24.572], [5.568, 1.141, 20.236], [0.145, 6.152, 24.139], [1.429, 7.464, 16.236], [9.428, 8.482, 14.175], [2.004, 4.305, 9.854], [7.254, 3.428, 19.038], [0.171, -0.222, 20.346], [9.057, 2.143, 18.308], [10.153, 0.653, 13.801], [1.994, 2.374, 18.208], [6.359, -0.14, 15.613], [4.774, 10.268, 12.113], [5.296, 9.054, 20.81], [8.316, 7.081, 17.421], [8.884, 6.399, 13.357], [8.349, 3.774, 13.463], [10.56, 4.813, 16.362], [0.204, 6.828, 15.38], [2.042, 3.991, 16.514], [7.282, 9.431, 11.762], [1.461, 9.099, 16.626], [0.125, 6.21, 13.817], [0.461, -0.163, 16.488], [5.528, 8.717, 16.975], [3.108, 7.279, 15.832], [7.144, 9.108, 18.939], [7.537, 2.371, 13.381], [7.483, 5.463, 15.328], [2.043, 8.988, 20.861]]}, "notes_on_the_results": {"known_limit": "Where our DFT code holds a lanthanide's 4f shell in the core, it uses pslibrary's PAW files with an added f projector. That projector was set by agreement with VASP, so a repeat in VASP isn't wholly independent. "}, "run_times": ["melt and quench of 2 cells with the learned potential PET-MAD, 64 runs (171 atoms): 2,297 to 5,352 s each on 4 vCPUs (AMD EPYC, Intel Xeon).", "r²SCAN relaxation in our DFT code, 128 runs (171 atoms): 134 to 730 s each on 16 vCPUs (AMD EPYC, Intel Xeon).", "HSE06 single point in our DFT code, 4 runs (171 atoms): 404 to 484 s each on 16 vCPUs (AMD EPYC)."]}